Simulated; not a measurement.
{"formula": "Mg5AgGa2", "space_group": "Pbam", "property": "relaxed structure and formation energy", "method": {"name": "r²SCAN", "program": "dft", "known_error": "On alloys and other crystals with few anions or none in our tests, it missed measured formation enthalpies by 0.05 eV per atom and volumes by 1.5% on average. Its competing phases and elements may have used any of our builds. Put on one zero, their energies agreed within 0.13 meV per atom in nine of ten, but about one magnetic run in fifty ended in another state."}, "notes": ["A learned potential took the relaxation's first steps, and DFT finished it. No distortion of lower symmetry was looked for, except any that an order of spins or orbitals brings, so the crystal may be unstable against one.", "The hull is built from a list of measured and predicted phases of these elements, in the same method. Most of those were relaxed by a learned potential and then loosely by DFT, which in a few left the potential's cell as it was.", "In our tests the cohesive energies of 22 transition metals missed by 0.4 eV per atom on average, and a compound carries its elements' errors in proportion.", "The states at the Fermi level are averaged over about 0.1 eV.", "A label such as Mg1 counts that element's sites, in the structure's order.", "The formation energy is relative to hcp Mg, fcc Ag and α-Ga.", "Our list of phases has no other structure of this formula, so none was compared."], "values": {"formation_energy_eV_per_atom": -0.126, "energy_above_hull_meV_per_atom": 43, "cohesive_energy_eV_per_atom": 2.26, "band_gap_eV": 0.0, "states_at_fermi_level_per_eV_per_atom": 0.34, "unenhanced_sommerfeld_coefficient_mJ_per_K2_per_mol_of_atoms": 0.8, "density_g_per_cm3": 3.96, "volume_Å3_per_atom": 19.31, "magnetic_order": "none", "dimensions_of_bonding": 3, "is_polar": false, "nearest_neighbours_Å": {"Mg–Ag": 2.78, "Mg–Ga": 2.87}, "neighbours": {"Mg1": "4 Ga at 2.93 Å, 2 Ag at 2.97 Å and 6 Mg (2 at 3.11 and 4 at 3.20 Å)", "Mg2": "1 Ag at 2.81 Å, 4 Ga (2 at 2.87 and 2 at 3.10 Å) and 7 Mg at 2.98 to 3.19 Å", "Mg3": "2 Ag at 2.78 Å, 4 Ga at 2.88 to 3.10 Å and 7 Mg at 3.16 to 3.26 Å", "Ag": "8 Mg (4 at 2.78, 2 at 2.81 and 2 at 2.97 Å) [cube]", "Ga": "10 Mg at 2.87 to 3.10 Å"}, "shortest_distances_of_other_pairs_Å": {"Ag–Ga": 3.43, "Ga–Ga": 3.76}, "lowest_mixture_of_other_formulas": [{"formula": "Mg2Ga", "space_group": "P-62c", "share_of_atoms": 0.75, "formation_energy_eV_per_atom": -0.154, "structure_is_from": "the Materials Project"}, {"formula": "MgAg", "space_group": "Pm-3m", "share_of_atoms": 0.25, "formation_energy_eV_per_atom": -0.211, "structure_is_from": "the Materials Project"}], "energy_above_that_mixture_meV_per_atom": 43}, "structure": {"cell": {"a": 5.93, "b": 11.574, "c": 4.502}, "sites": [["Mg", "2a", 0, 0, 0], ["Mg", "4g", 0.1063, 0.2631, 0], ["Mg", "4h", 0.1779, 0.6074, 0.5], ["Ag", "2c", 0, 0.5, 0], ["Ga", "4h", 0.1599, 0.8597, 0.5]], "relaxed_in": "r²SCAN", "before_relaxation": {"source": "a calculated one from the Alexandria database", "space_group": "Pbam", "cell": {"a": 5.939, "b": 11.974, "c": 4.474}, "sites": [["Mg", "2a", 0, 0, 0], ["Mg", "4g", 0.0911, 0.2643, 0], ["Mg", "4h", 0.1843, 0.6081, 0.5], ["Ag", "2c", 0, 0.5, 0], ["Ga", "4h", 0.1666, 0.8586, 0.5]]}}, "notes_on_the_results": {"notes": ["The relaxed crystal is itself among the listed phases, one from Alexandria.", "No lower state came from starting with parallel or opposed spins."]}, "run_times": {"relaxation_and_ground_state": ["The learned potential PET-MAD, first guess at the structure, which DFT may not use (16 atoms): 12 s on 4 vCPUs (Intel Xeon).", "r²SCAN single point, 2 runs (16 atoms): 15 s (96 k-points, light settings) and 19 s (36 k-points, spin-polarised) on 4 vCPUs.", "r²SCAN single point, 8 runs: from 9 s (16 atoms, 96 k-points, spin-polarised, light settings) to 23 s (32 atoms, 48 k-points, spin-polarised, light settings) on 16 vCPUs (AMD EPYC), summing to 1.9 min.", "r²SCAN relaxation, 2 runs (16 atoms): 22 s (140 k-points, 7 steps) and 30 s (288 k-points, 5 steps) on 16 vCPUs (AMD EPYC).", "r²SCAN single point with band energies (16 atoms, 168 k-points, bands at 130 k-points): 16 s on 16 vCPUs (AMD EPYC).", "Together these used 52 vCPU-minutes."]}}